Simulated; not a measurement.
{"formula": "Ag2MgGeO4", "space_group": "I-4", "property": "surface energy and band edges", "of": {"face": "(1 0 1)", "terminations": ["O, with Mg at 0.13 Å beneath it as cut", "Ag, with O at 0.65 Å beneath it as cut"]}, "method": {"name": "r²SCAN on a slab", "program": "dft"}, "notes": ["The cut breaks 11.9 Ag–O (2.37 to 2.40 Å) and 4.0 Mg–O (1.95 Å) bonds per nm², for the two new faces together.", "The slab's two sides differ, so its energy and stress are their means, and any pair of numbers is in the order of the terminations.", "The slab is bare and stoichiometric. A learned potential (PET-OMat) chose its cut.", "The remaining notes are on the crystal's structure and ground state.", "r²SCAN puts Cu's and Ag's filled d levels too high, so such a compound's gap is typically 0.8 to 1.5 eV too narrow, and can close."], "caution": "Some of these results are doubtful; see the notes after them.", "values": {"mean_surface_energy_J_per_m2": null, "ionisation_energy_eV": null, "electron_affinity_eV": null}, "structure": {"cell": {"a": 5.054, "c": 8.599}, "sites": [["Ag", "2a", 0, 0, 0], ["Ag", "2c", 0, 0.5, 0.25], ["Mg", "2b", 0, 0, 0.5], ["Ge", "2d", 0, 0.5, 0.75], ["O", "8g", 0.1624, 0.2665, 0.6324]], "relaxed_in": "r²SCAN", "starting_structure": "a calculated one from the Alexandria database", "slab": {"atoms": 40, "thickness_A": 21.8, "surface_cell": {"a": 5.05, "b": 5.59, "gamma": 116.9}}}, "ground_state": {"method": "r²SCAN", "program": "dft", "energy_above_hull_meV_per_atom": 42, "magnetic_order": "none"}, "notes_on_the_results": {"notes": ["As cut, the slab has an electric field inside, from a polar cut or from charge that passes between its sides, and it wasn't relaxed. Another termination of this face needn't have one. Such a field tilts a slab's levels, and makes its energy depend on its thickness. So its figures are unreliable, and none is given as a value."], "on_the_method": {"known_error": "None applies, since it gives no value."}}, "run_times": {"this_property": ["The learned potential PET-OMat, first guess at the structure, which DFT may not use (8 atoms): 7 s on 4 vCPUs (Intel Xeon).", "The learned potential PET-OMat, screening and relaxations of candidate slabs, 5 runs (at most 128 atoms): from 1.9 min (1 face) to 11 min (14 faces) on 16 vCPUs (AMD EPYC), summing to 19 min.", "r²SCAN single point, 22 runs: from 9 s (16 atoms, 144 k-points) to 8.8 min (80 atoms, 66 k-points, cell with vacuum) on 16 vCPUs, summing to 45 min.", "r²SCAN single point, 4 runs: from 24 s (8 atoms, 360 k-points) to 91 s (40 atoms, 8 k-points, cell with vacuum) on 4 vCPUs (Intel Xeon), summing to 3.4 min.", "r²SCAN single point, 4 runs: from 26 s (8 atoms, 312 k-points) to 3.8 min (40 atoms, 24 k-points, cell with vacuum) on 4 vCPUs (Intel Xeon), summing to 6.5 min.", "r²SCAN single point (16 atoms, 990 k-points): 5 s on one H100 GPU.", "r²SCAN relaxation in a fixed cell (40 atoms, 15 k-points, cell with vacuum, 7 steps): 6.7 min on 4 vCPUs (AMD EPYC 7R43).", "r²SCAN relaxation in a fixed cell, 3 runs (15 k-points, cell with vacuum): from 1.8 min (48 atoms, 8 steps) to 3.2 min (80 atoms, 7 steps) on 16 vCPUs (Intel Xeon), summing to 6.8 min.", "r²SCAN single point with band energies, 2 runs (bands at 22 k-points, cell with vacuum): 88 s (80 atoms, 18 k-points) and 2.6 min (56 atoms, 24 k-points) on 16 vCPUs.", "r²SCAN single point with band energies, 2 runs (8 atoms, bands at 1 k-point): 9 s (128 k-points) and 11 s (6×6×6 k-mesh) on 4 vCPUs (Intel Xeon).", "HSE06 single point with band energies (8 atoms, 128 k-points, bands at 1 k-point): 27 s on 16 vCPUs (Intel Xeon).", "HSE06 single point, 2 runs (8 k-points, cell with vacuum): 60 s (40 atoms) and 2.1 min (48 atoms) on 16 vCPUs (AMD EPYC).", "Together these used 22 vCPU-hours and 5 s of an H100.", "These runs were for 7 cuts of its faces together."]}}